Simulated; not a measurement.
{"material": "Ti₂Pd₃ on Si(110)", "family": "metallic compounds on silicon and germanium", "design": {"semiconductor": "Si", "face": "(110)", "contact": "Ti2Pd3"}, "name": "Ti₂Pd₃ on Si(110)", "semiconductor": "Si", "semiconductor_face": "(110)", "contact": "Ti2Pd3", "contact_structure": "relaxed from COD 1522188", "contact_space_group": "Cmcm", "spin": "none, so any magnetic order is left out", "terminating_element": null, "segregated_element": null, "method": "Periodic cells of alternating semiconductor and contact, each with two interfaces and its own orientation of the contact, which takes the strain. The learned potential PET-MAD chose each cell's endings and arrangement. Our DFT code then relaxed all but the semiconductor's middle in r²SCAN (PAW, 480 eV). A barrier joins r²SCAN's Fermi level to the bulk's HSE06 band edges through the electrostatic potential in that middle, with spin–orbit coupling in the valence edge. It and the interface energy are means of the cell's two interfaces. The interface energy is against the bulk semiconductor and the strained contact, whose strain energy is the learned potential's, at the chemical potentials given, which are in the middle of any range that is left free, and against the pure element for any added atoms. That with no reservoir has each cell at the potentials that favour it least, of those that the two crystals allow. A relaxation has settled once its forces are under 0.12 eV/Å and the next step promises under 0.03 eV, or once they are under 0.35 eV/Å and two steps have gained under 0.03 eV.", "check_against_measurements": {"summary": "This method failed its comparison with measurements on such contacts. Against published barriers of 12 compound contacts on Si and Ge, half of them sputtered nitrides and most with one reading, it was 0.30 eV off (root mean square). The difference between two contacts was 0.36 eV off, which is worse than the 0.26 eV of predicting none, and had the right sign in only 7 of 18 pairs that differ by 0.2 eV or more. Three of the nitrides, including the worst miss, had an amorphous layer at the interface, which the calculation lacks, but it fails without them too. SiGe and interface energies are unchecked. So these values are this method's, and aren't known to be a real contact's.", "properties": {}}, "notes": ["every interface is clean and at 0 K; the search lets the outer 3 to 4 Å of each crystal mix, which for a reactive metal can take up most or all of the contact, as that may be only 11 Å thick", "the search is short and can miss the lowest arrangement, and the barriers have no image lowering or band bending", "the k-mesh is shifted to leave out the zone's centre, so states at a band's very edge aren't sampled; a negative barrier means that the Fermi level lies in the band, and its size is rough", "VASP supplied the band edges' small steps from the k-mesh to the true extrema, and the spin–orbit shift"], "caution": "Some of these results are doubtful; see the notes after them.", "electron_barrier_eV": 0.55, "hole_barrier_eV": 0.57, "hse06_band_gap_eV": 1.12, "interface_energy_J_per_m2": 0.02, "interface_energy_with_no_reservoir_J_per_m2": 0.5, "values_are": "means over the cells", "cells_without_a_result": 0, "barrier_standard_error_eV": 0.1, "barrier_standard_error_is": "from the 0.14 eV by which such a contact's cells usually scatter", "chemical_potentials_against_the_elements_eV": {"Si": 0.0, "Ti": -0.79, "Pd": -0.52}, "cells": [{"contact_face": "(100)", "contact_strains_percent": [2.3, -5.2], "area_angstrom2": 104.6, "formula": "Pd73Si140Ti40", "electron_barrier_eV": 0.56, "hole_barrier_eV": 0.56, "interface_energy_J_per_m2": 0.07, "rough_electron_barriers_at_the_semiconductors_upper_and_lower_faces_from_the_field_in_its_middle_eV": [0.61, 0.5], "depth_of_the_deepest_atom_whose_bonding_differs_from_the_bulks_angstrom": 3.8, "k_mesh": [4, 2, 1], "largest_force_eV_per_angstrom": 0.104, "relaxation_settled": true, "thickest_mixed_layer_angstrom": 1.9, "contact_atoms": 113, "contact_atoms_over_3.6_angstrom_from_the_semiconductors": 70, "structure_from_the_learned_potential": {"lattice_angstrom": [[3.846, 5.44, 0.0], [-11.539, 10.879, 0.0], [-6.511, 1.989, 42.647]], "species": ["Pd", "Pd", "Pd", "Pd", "Pd", "Pd", "Pd", "Pd", "Pd", "Pd", "Ti", "Ti", "Ti", "Ti", "Ti", "Ti", "Ti", "Ti", "Ti", "Ti", "Pd", "Pd", "Pd", "Pd", "Pd", "Pd", "Pd", "Pd", "Pd", "Pd", "Si", "Si", "Si", "Si", "Pd", "Si", "Si", "Si", "Si", "Si", "Si", "Pd", "Si", "Si", "Si", "Si", "Si", "Si", "Si", "Si", "Si", "Si", "Si", "Si", "Si", "Si", "Si", "Si", "Si", "Si", "Si", "Si", "Si", "Si", "Si", "Si", "Si", "Si", "Si", "Si", "Si", "Si", "Si", "Si", "Si", "Si", "Si", "Si", "Si", "Si", "Si", "Si", "Si", "Si", "Si", "Si", "Si", "Si", "Si", "Si", "Si", "Si", "Si", "Si", "Si", "Si", "Si", "Si", "Si", "Si", "Si", "Si", "Si", "Si", "Si", "Si", "Si", "Si", "Si", "Si", "Si", "Si", "Si", "Si", "Si", "Si", "Si", "Si", "Si", "Si", "Si", "Si", "Si", "Si", "Si", "Si", "Si", "Si", "Si", "Si", "Si", "Si", "Si", "Si", "Si", "Si", "Si", "Si", "Si", "Si", "Si", "Si", "Si", "Si", "Si", "Si", "Si", "Si", "Si", "Si", "Si", "Si", "Si", "Si", "Si", "Si", "Si", "Si", "Si", "Si", "Si", "Si", "Si", "Pd", "Pd", "Si", "Si", "Si", "Si", "Si", "Si", "Si", "Si", "Pd", "Pd", "Pd", "Pd", "Pd", "Pd", "Pd", "Pd", "Pd", "Si", "Ti", "Ti", "Ti", "Ti", "Ti", "Ti", "Ti", "Ti", "Ti", "Ti", "Pd", "Pd", "Pd", "Pd", "Pd", "Pd", "Pd", "Pd", "Pd", "Pd", "Pd", "Pd", "Pd", "Pd", "Pd", "Pd", "Pd", "Pd", "Pd", "Pd", "Ti", "Ti", "Ti", "Ti", "Ti", "Ti", "Ti", "Ti", "Ti", "Ti", "Pd", "Pd", "Pd", "Pd", "Pd", "Pd", "Pd", "Pd", "Pd", "Pd", "Ti", "Ti", "Ti", "Ti", "Ti", "Ti", "Ti", "Ti", "Ti", "Ti", "Pd", "Pd", "Pd", "Pd", "Pd", "Pd", "Pd", "Pd", "Pd", "Pd"], "cartesian_positions_angstrom": [[-1.798, 4.608, -15.984], [-0.217, 7.234, -15.986], [-2.594, 8.965, -15.934], [-4.867, 6.155, -15.935], [-5.633, 10.401, -15.885], [2.756, 5.609, -15.859], [-7.191, 7.843, -15.86], [-6.466, 14.822, -15.824], [0.653, 2.845, -15.846], [-8.153, 12.244, -15.828], [-1.741, 2.394, -14.8], [-5.78, 12.584, -14.735], [-2.43, 6.761, -14.746], [-4.13, 4.037, -14.762], [0.365, 5.092, -14.691], [-7.914, 9.952, -14.659], [-3.213, 11.051, -14.625], [-4.943, 8.345, -14.548], [-10.452, 11.588, -14.488], [-8.645, 14.344, -14.357], [2.363, 5.904, -13.076], [-6.099, 14.476, -13.055], [-2.139, 9.128, -13.067], [-7.822, 12.22, -13.04], [0.15, 2.829, -13.046], [-0.179, 7.139, -13.075], [-4.522, 6.137, -13.117], [-1.865, 4.808, -13.017], [-5.851, 10.213, -12.924], [-7.364, 7.812, -12.924], [-2.526, 7.002, -11.997], [-3.656, 10.706, -12.002], [0.463, 4.898, -11.894], [-5.615, 12.459, -11.877], [-10.196, 11.404, -11.846], [-8.055, 10.054, -11.798], [-2.0, 2.55, -11.792], [-3.945, 4.064, -11.742], [-7.99, 15.188, -11.68], [-5.187, 8.08, -11.677], [-9.58, 13.612, -11.452], [-3.14, 8.797, -10.415], [-2.037, 6.59, -9.65], [0.082, 5.552, -9.656], [1.952, 6.975, -9.617], [-0.031, 0.078, -9.592], [-3.949, 5.22, -9.616], [-3.733, 11.069, -9.585], [-5.786, 12.16, -9.568], [-5.619, 6.917, -9.612], [-7.711, 10.821, -9.565], [-9.578, 12.262, -9.477], [-1.963, 8.064, -7.744], [0.02, 4.154, -7.727], [-3.779, 9.543, -7.739], [-5.787, 13.605, -7.71], [-7.689, 14.986, -7.7], [-7.684, 9.468, -7.672], [-1.896, 2.793, -7.664], [-5.702, 8.207, -7.671], [-3.903, 3.984, -7.658], [1.916, 2.783, -7.623], [-5.77, 12.232, -5.785], [-1.951, 6.765, -5.768], [-5.749, 6.815, -5.771], [-9.608, 12.242, -5.752], [1.944, 6.818, -5.775], [-7.693, 10.87, -5.773], [-3.872, 5.408, -5.775], [-3.822, 10.897, -5.78], [-11.53, 10.889, -5.764], [0.011, 5.467, -5.773], [-7.693, 9.519, -3.846], [-3.846, 4.08, -3.846], [-3.846, 9.519, -3.846], [-7.693, 14.959, -3.846], [0.0, 4.08, -3.846], [-5.77, 13.599, -3.846], [-1.923, 8.159, -3.846], [-5.77, 8.159, -3.846], [-9.616, 13.599, -3.846], [-1.923, 2.72, -3.846], [-5.77, 12.239, -1.923], [-1.923, 6.8, -1.923], [-5.77, 6.8, -1.923], [-9.616, 12.239, -1.923], [1.923, 6.8, -1.923], [-7.693, 10.879, -1.923], [-3.846, 5.44, -1.923], [-3.846, 10.879, -1.923], [-11.539, 10.879, -1.923], [0.0, 5.44, -1.923], [-7.693, 9.519, 0.0], [-3.846, 4.08, 0.0], [-3.846, 9.519, 0.0], [-7.693, 14.959, 0.0], [0.0, 4.08, 0.0], [-5.77, 13.599, 0.0], [-1.923, 8.159, 0.0], [-5.77, 8.159, 0.0], [-9.616, 13.599, 0.0], [-1.923, 2.72, 0.0], [-5.77, 12.239, 1.923], [-1.923, 6.8, 1.923], [-5.77, 6.8, 1.923], [-9.616, 12.239, 1.923], [1.923, 6.8, 1.923], [-7.693, 10.879, 1.923], [-3.846, 5.44, 1.923], [-3.846, 10.879, 1.923], [-11.539, 10.879, 1.923], [0.0, 5.44, 1.923], [-7.693, 9.519, 3.846], [-3.846, 4.08, 3.846], [-3.846, 9.519, 3.846], [-7.693, 14.959, 3.846], [0.0, 4.08, 3.846], [-5.77, 13.599, 3.846], [-1.923, 8.159, 3.846], [-5.77, 8.159, 3.846], [-9.616, 13.599, 3.846], [-1.923, 2.72, 3.846], [-5.781, 12.226, 5.767], [-1.912, 6.817, 5.79], [-5.782, 6.782, 5.76], [-9.619, 12.241, 5.771], [1.922, 6.805, 5.774], [-7.705, 10.869, 5.773], [-3.838, 5.455, 5.763], [-3.86, 10.859, 5.785], [-11.543, 10.885, 5.759], [0.001, 5.442, 5.776], [-7.714, 9.485, 7.684], [-7.702, 14.966, 7.675], [-3.874, 9.476, 7.709], [-1.929, 2.732, 7.696], [1.923, 2.722, 7.697], [-3.822, 4.117, 7.694], [-0.001, 4.086, 7.707], [-5.8, 8.116, 7.69], [-1.897, 8.186, 7.726], [-5.796, 13.575, 7.694], [-0.031, 0.065, 9.553], [-5.815, 6.698, 9.575], [-3.796, 5.512, 9.596], [-9.607, 12.209, 9.602], [-5.815, 12.186, 9.606], [0.02, 5.454, 9.63], [-7.718, 10.811, 9.624], [-3.911, 10.812, 9.647], [1.902, 6.853, 9.649], [-1.867, 6.855, 9.682], [-7.712, 14.999, 11.408], [-9.58, 13.596, 11.49], [-5.85, 13.56, 11.504], [-7.718, 9.384, 11.511], [-5.835, 7.959, 11.517], [-3.949, 9.377, 11.535], [-0.064, 4.058, 11.541], [-3.776, 4.254, 11.55], [-1.84, 8.313, 11.572], [-1.98, 2.686, 11.646], [-7.938, 15.976, 13.524], [0.464, 2.49, 13.548], [1.74, 6.763, 13.586], [-6.129, 12.453, 13.573], [-7.705, 10.471, 13.584], [-8.755, 12.728, 13.616], [0.009, 5.118, 13.652], [-3.844, 5.402, 13.671], [-5.804, 6.898, 13.668], [-4.307, 9.928, 13.795], [-1.409, 7.865, 13.846], [-9.784, 10.948, 14.858], [-4.11, 12.037, 14.872], [-6.313, 8.964, 14.916], [-2.081, 10.082, 14.96], [-1.813, 5.829, 14.974], [-3.787, 7.757, 14.987], [-7.356, 14.015, 14.99], [-3.371, 3.402, 15.066], [1.795, 4.442, 15.118], [-0.513, 1.432, 15.416], [-6.912, 11.477, 15.98], [-8.844, 8.77, 16.194], [-0.783, 3.81, 16.294], [-9.667, 13.077, 16.471], [0.962, 6.486, 16.519], [-4.348, 9.822, 16.569], [-1.547, 8.097, 16.644], [-3.71, 5.39, 16.691], [-6.119, 7.078, 16.682], [-7.678, 15.76, 16.878], [-4.737, 12.064, 17.67], [-9.026, 10.921, 17.662], [-7.34, 13.421, 17.722], [-6.705, 9.36, 17.668], [-1.358, 5.849, 17.817], [-2.935, 3.282, 17.866], [1.484, 4.315, 17.851], [-3.776, 7.658, 17.881], [-2.188, 10.282, 17.884], [-0.602, 1.703, 17.905], [-1.415, 8.17, 19.438], [-6.17, 7.168, 19.392], [-6.891, 11.429, 19.49], [-7.58, 15.8, 19.442], [-0.668, 3.866, 19.547], [0.936, 6.457, 19.458], [-3.715, 5.388, 19.456], [-4.501, 9.8, 19.418], [-8.993, 8.728, 19.4], [-9.764, 12.955, 19.413], [-1.354, 5.986, 20.754], [-2.115, 10.33, 20.72], [-6.707, 9.239, 20.755], [-7.442, 13.593, 20.699], [-0.543, 1.614, 20.726], [-3.022, 3.252, 20.734], [-3.827, 7.637, 20.674], [-4.597, 11.996, 20.675], [-9.186, 10.888, 20.751], [1.604, 4.328, 20.756], [0.85, 6.413, 22.307], [-3.749, 5.325, 22.279], [-4.507, 9.696, 22.264], [-5.299, 14.046, 22.267], [-9.926, 12.96, 22.298], [-1.368, 8.262, 22.293], [-5.964, 7.163, 22.271], [-6.728, 11.529, 22.287], [-7.52, 15.877, 22.301], [-0.607, 3.902, 22.332], [-3.046, 3.249, 23.88], [-3.775, 7.613, 23.805], [-4.524, 11.985, 23.806], [-9.152, 10.908, 23.852], [1.579, 4.374, 23.897], [-1.324, 5.953, 23.879], [-2.067, 10.317, 23.859], [-6.688, 9.243, 23.847], [-7.503, 13.597, 23.825], [-0.579, 1.616, 23.865], [0.891, 6.496, 25.195], [-3.656, 5.407, 25.105], [-4.377, 9.733, 25.114], [-9.078, 8.674, 25.097], [-9.884, 13.036, 25.148], [-1.483, 8.164, 25.144], [-6.002, 7.096, 25.113], [-6.768, 11.489, 25.106], [-7.551, 15.811, 25.126], [-0.697, 3.839, 25.19]]}, "structure_relaxed_in_r2scan": {"lattice_angstrom": [[3.846, 5.44, 0.0], [-11.539, 10.879, 0.0], [-6.497, 1.993, 42.643]], "species": ["Pd", "Pd", "Pd", "Pd", "Pd", "Pd", "Pd", "Pd", "Pd", "Pd", "Ti", "Ti", "Ti", "Ti", "Ti", "Ti", "Ti", "Ti", "Ti", "Ti", "Pd", "Pd", "Pd", "Pd", "Pd", "Pd", "Pd", "Pd", "Pd", "Pd", "Si", "Si", "Si", "Si", "Pd", "Si", "Si", "Si", "Si", "Si", "Si", "Pd", "Si", "Si", "Si", "Si", "Si", "Si", "Si", "Si", "Si", "Si", "Si", "Si", "Si", "Si", "Si", "Si", "Si", "Si", "Si", "Si", "Si", "Si", "Si", "Si", "Si", "Si", "Si", "Si", "Si", "Si", "Si", "Si", "Si", "Si", "Si", "Si", "Si", "Si", "Si", "Si", "Si", "Si", "Si", "Si", "Si", "Si", "Si", "Si", "Si", "Si", "Si", "Si", "Si", "Si", "Si", "Si", "Si", "Si", "Si", "Si", "Si", "Si", "Si", "Si", "Si", "Si", "Si", "Si", "Si", "Si", "Si", "Si", "Si", "Si", "Si", "Si", "Si", "Si", "Si", "Si", "Si", "Si", "Si", "Si", "Si", "Si", "Si", "Si", "Si", "Si", "Si", "Si", "Si", "Si", "Si", "Si", "Si", "Si", "Si", "Si", "Si", "Si", "Si", "Si", "Si", "Si", "Si", "Si", "Si", "Si", "Si", "Si", "Si", "Si", "Si", "Si", "Si", "Si", "Si", "Si", "Si", "Pd", "Pd", "Si", "Si", "Si", "Si", "Si", "Si", "Si", "Si", "Pd", "Pd", "Pd", "Pd", "Pd", "Pd", "Pd", "Pd", "Pd", "Si", "Ti", "Ti", "Ti", "Ti", "Ti", "Ti", "Ti", "Ti", "Ti", "Ti", "Pd", "Pd", "Pd", "Pd", "Pd", "Pd", "Pd", "Pd", "Pd", "Pd", "Pd", "Pd", "Pd", "Pd", "Pd", "Pd", "Pd", "Pd", "Pd", "Pd", "Ti", "Ti", "Ti", "Ti", "Ti", "Ti", "Ti", "Ti", "Ti", "Ti", "Pd", "Pd", "Pd", "Pd", "Pd", "Pd", "Pd", "Pd", "Pd", "Pd", "Ti", "Ti", "Ti", "Ti", "Ti", "Ti", "Ti", "Ti", "Ti", "Ti", "Pd", "Pd", "Pd", "Pd", "Pd", "Pd", "Pd", "Pd", "Pd", "Pd"], "cartesian_positions_angstrom": [[-1.805, 4.609, -15.984], [-0.241, 7.222, -15.987], [-2.58, 8.954, -15.936], [-4.884, 6.14, -15.933], [-5.659, 10.41, -15.89], [2.726, 5.613, -15.855], [-7.219, 7.844, -15.873], [-6.456, 14.815, -15.815], [0.633, 2.852, -15.85], [-8.155, 12.238, -15.831], [-1.74, 2.392, -14.8], [-5.789, 12.587, -14.749], [-2.459, 6.746, -14.745], [-4.141, 4.037, -14.768], [0.354, 5.093, -14.687], [-7.911, 9.954, -14.663], [-3.219, 11.043, -14.644], [-4.957, 8.347, -14.575], [-10.473, 11.586, -14.489], [-8.649, 14.344, -14.332], [2.326, 5.902, -13.074], [-6.081, 14.492, -13.034], [-2.14, 9.121, -13.03], [-7.82, 12.204, -13.027], [0.141, 2.806, -13.054], [-0.189, 7.161, -13.066], [-4.581, 6.149, -13.099], [-1.864, 4.782, -13.011], [-5.82, 10.19, -12.91], [-7.364, 7.818, -12.949], [-2.534, 6.988, -12.009], [-3.657, 10.716, -11.998], [0.442, 4.87, -11.898], [-5.614, 12.455, -11.896], [-10.213, 11.441, -11.852], [-8.043, 10.057, -11.811], [-1.996, 2.544, -11.811], [-3.924, 4.07, -11.758], [-7.988, 15.184, -11.709], [-5.2, 8.082, -11.695], [-9.617, 13.668, -11.403], [-3.18, 8.791, -10.368], [-2.047, 6.588, -9.649], [0.078, 5.557, -9.661], [1.963, 6.969, -9.631], [-0.014, 0.067, -9.597], [-3.948, 5.214, -9.616], [-3.711, 11.068, -9.583], [-5.774, 12.155, -9.577], [-5.609, 6.923, -9.592], [-7.7, 10.804, -9.57], [-9.568, 12.258, -9.472], [-1.971, 8.048, -7.724], [0.02, 4.155, -7.732], [-3.776, 9.539, -7.717], [-5.782, 13.598, -7.712], [-7.681, 14.986, -7.703], [-7.683, 9.465, -7.666], [-1.892, 2.786, -7.673], [-5.699, 8.206, -7.651], [-3.91, 3.978, -7.657], [1.919, 2.778, -7.623], [-5.769, 12.236, -5.787], [-1.946, 6.755, -5.761], [-5.748, 6.812, -5.761], [-9.609, 12.245, -5.753], [1.944, 6.822, -5.777], [-7.692, 10.87, -5.774], [-3.873, 5.4, -5.774], [-3.822, 10.898, -5.779], [-11.532, 10.886, -5.769], [0.016, 5.459, -5.776], [-7.693, 9.519, -3.846], [-3.846, 4.08, -3.846], [-3.846, 9.519, -3.846], [-7.693, 14.959, -3.846], [0.0, 4.08, -3.846], [-5.77, 13.599, -3.846], [-1.923, 8.159, -3.846], [-5.77, 8.159, -3.846], [-9.616, 13.599, -3.846], [-1.923, 2.72, -3.846], [-5.77, 12.239, -1.923], [-1.923, 6.8, -1.923], [-5.77, 6.8, -1.923], [-9.616, 12.239, -1.923], [1.923, 6.8, -1.923], [-7.693, 10.879, -1.923], [-3.846, 5.44, -1.923], [-3.846, 10.879, -1.923], [-11.539, 10.879, -1.923], [0.0, 5.44, -1.923], [-7.693, 9.519, 0.0], [-3.846, 4.08, 0.0], [-3.846, 9.519, 0.0], [-7.693, 14.959, 0.0], [0.0, 4.08, 0.0], [-5.77, 13.599, 0.0], [-1.923, 8.159, 0.0], [-5.77, 8.159, 0.0], [-9.616, 13.599, 0.0], [-1.923, 2.72, 0.0], [-5.77, 12.239, 1.923], [-1.923, 6.8, 1.923], [-5.77, 6.8, 1.923], [-9.616, 12.239, 1.923], [1.923, 6.8, 1.923], [-7.693, 10.879, 1.923], [-3.846, 5.44, 1.923], [-3.846, 10.879, 1.923], [-11.539, 10.879, 1.923], [0.0, 5.44, 1.923], [-7.693, 9.519, 3.846], [-3.846, 4.08, 3.846], [-3.846, 9.519, 3.846], [-7.693, 14.959, 3.846], [0.0, 4.08, 3.846], [-5.77, 13.599, 3.846], [-1.923, 8.159, 3.846], [-5.77, 8.159, 3.846], [-9.616, 13.599, 3.846], [-1.923, 2.72, 3.846], [-5.781, 12.228, 5.767], [-1.913, 6.822, 5.793], [-5.786, 6.784, 5.758], [-9.621, 12.246, 5.774], [1.92, 6.805, 5.772], [-7.708, 10.87, 5.774], [-3.841, 5.458, 5.76], [-3.862, 10.854, 5.788], [-11.544, 10.884, 5.757], [-0.002, 5.44, 5.776], [-7.716, 9.491, 7.688], [-7.704, 14.972, 7.674], [-3.878, 9.473, 7.716], [-1.937, 2.736, 7.685], [1.921, 2.727, 7.703], [-3.823, 4.126, 7.69], [-0.006, 4.085, 7.709], [-5.808, 8.115, 7.687], [-1.895, 8.191, 7.731], [-5.8, 13.579, 7.692], [-0.038, 0.075, 9.544], [-5.824, 6.698, 9.566], [-3.794, 5.523, 9.586], [-9.616, 12.219, 9.608], [-5.815, 12.19, 9.597], [0.011, 5.45, 9.634], [-7.724, 10.819, 9.625], [-3.916, 10.805, 9.65], [1.889, 6.856, 9.628], [-1.868, 6.873, 9.689], [-7.723, 15.015, 11.399], [-9.568, 13.59, 11.507], [-5.857, 13.576, 11.483], [-7.71, 9.393, 11.512], [-5.84, 7.951, 11.509], [-3.969, 9.383, 11.551], [-0.068, 4.061, 11.568], [-3.785, 4.275, 11.538], [-1.846, 8.336, 11.582], [-2.007, 2.705, 11.605], [-7.915, 15.974, 13.523], [0.481, 2.523, 13.602], [1.728, 6.771, 13.54], [-6.144, 12.493, 13.55], [-7.719, 10.452, 13.604], [-8.724, 12.744, 13.63], [0.026, 5.07, 13.702], [-3.84, 5.405, 13.673], [-5.809, 6.887, 13.662], [-4.32, 9.913, 13.828], [-1.436, 7.895, 13.875], [-9.786, 10.981, 14.828], [-4.122, 12.037, 14.85], [-6.327, 8.92, 14.91], [-2.082, 10.104, 14.96], [-1.786, 5.831, 14.97], [-3.778, 7.728, 14.979], [-7.329, 14.03, 14.999], [-3.346, 3.414, 15.054], [1.851, 4.498, 15.129], [-0.563, 1.4, 15.392], [-6.856, 11.483, 15.898], [-8.814, 8.775, 16.175], [-0.78, 3.793, 16.374], [-9.647, 13.104, 16.454], [0.902, 6.47, 16.526], [-4.357, 9.811, 16.562], [-1.548, 8.114, 16.64], [-3.702, 5.38, 16.691], [-6.132, 7.062, 16.689], [-7.57, 15.746, 16.909], [-4.706, 12.061, 17.656], [-8.984, 10.924, 17.644], [-7.347, 13.399, 17.732], [-6.671, 9.339, 17.683], [-1.403, 5.873, 17.828], [-2.958, 3.279, 17.87], [1.609, 4.35, 17.874], [-3.79, 7.661, 17.882], [-2.187, 10.269, 17.884], [-0.632, 1.634, 17.895], [-1.434, 8.154, 19.455], [-6.176, 7.143, 19.406], [-6.882, 11.422, 19.513], [-7.553, 15.767, 19.479], [-0.64, 3.839, 19.506], [0.922, 6.458, 19.465], [-3.735, 5.392, 19.464], [-4.482, 9.817, 19.43], [-8.972, 8.725, 19.412], [-9.767, 12.953, 19.408], [-1.331, 5.95, 20.755], [-2.11, 10.316, 20.741], [-6.691, 9.228, 20.759], [-7.433, 13.579, 20.734], [-0.528, 1.605, 20.728], [-3.034, 3.256, 20.731], [-3.844, 7.636, 20.681], [-4.611, 12.006, 20.697], [-9.183, 10.896, 20.769], [1.593, 4.335, 20.754], [0.864, 6.408, 22.298], [-3.753, 5.33, 22.27], [-4.507, 9.695, 22.262], [-5.288, 14.059, 22.266], [-9.911, 12.959, 22.288], [-1.373, 8.247, 22.286], [-5.974, 7.166, 22.268], [-6.726, 11.522, 22.298], [-7.513, 15.88, 22.313], [-0.597, 3.893, 22.314], [-3.066, 3.26, 23.85], [-3.79, 7.625, 23.788], [-4.531, 11.995, 23.796], [-9.174, 10.916, 23.848], [1.566, 4.377, 23.883], [-1.308, 5.946, 23.851], [-2.044, 10.313, 23.844], [-6.664, 9.239, 23.84], [-7.481, 13.591, 23.828], [-0.565, 1.607, 23.846], [0.891, 6.506, 25.167], [-3.636, 5.414, 25.081], [-4.37, 9.746, 25.1], [-9.074, 8.683, 25.084], [-9.883, 13.036, 25.133], [-1.497, 8.163, 25.121], [-5.999, 7.09, 25.1], [-6.755, 11.48, 25.096], [-7.557, 15.81, 25.124], [-0.714, 3.831, 25.164]]}}, {"contact_face": "(100)", "contact_strains_percent": [3.9, -6.7], "area_angstrom2": 104.6, "formula": "Pd71Si130Ti40", "electron_barrier_eV": 0.55, "hole_barrier_eV": 0.57, "interface_energy_J_per_m2": -0.03, "k_mesh": [4, 2, 1], "largest_force_eV_per_angstrom": 0.037, "relaxation_settled": true, "thickest_mixed_layer_angstrom": 1.5, "contact_atoms": 111, "contact_atoms_over_3.6_angstrom_from_the_semiconductors": 70, "structure_from_the_learned_potential": {"lattice_angstrom": [[3.846, 5.44, 0.0], [-11.539, 10.879, 0.0], [2.731, -1.437, 40.642]], "species": ["Pd", "Pd", "Pd", "Pd", "Pd", "Pd", "Pd", "Pd", "Pd", "Pd", "Ti", "Ti", "Ti", "Ti", "Ti", "Ti", "Ti", "Ti", "Ti", "Ti", "Pd", "Pd", "Pd", "Pd", "Pd", "Pd", "Pd", "Pd", "Pd", "Pd", "Si", "Si", "Si", "Si", "Si", "Si", "Si", "Si", "Si", "Si", "Si", "Si", "Si", "Si", "Si", "Si", "Si", "Si", "Si", "Si", "Si", "Si", "Si", "Si", "Si", "Si", "Si", "Si", "Si", "Si", "Si", "Si", "Si", "Si", "Si", "Si", "Si", "Si", "Si", "Si", "Si", "Si", "Si", "Si", "Si", "Si", "Si", "Si", "Si", "Si", "Si", "Si", "Si", "Si", "Si", "Si", "Si", "Si", "Si", "Si", "Si", "Si", "Si", "Si", "Si", "Si", "Si", "Si", "Si", "Si", "Si", "Si", "Si", "Si", "Si", "Si", "Si", "Si", "Si", "Si", "Si", "Si", "Si", "Si", "Si", "Si", "Si", "Si", "Si", "Si", "Si", "Si", "Si", "Si", "Si", "Si", "Si", "Si", "Si", "Si", "Si", "Si", "Si", "Si", "Si", "Si", "Si", "Si", "Si", "Si", "Si", "Si", "Si", "Si", "Si", "Si", "Si", "Si", "Si", "Si", "Pd", "Si", "Si", "Si", "Si", "Si", "Si", "Si", "Si", "Si", "Si", "Pd", "Pd", "Pd", "Pd", "Pd", "Pd", "Pd", "Pd", "Pd", "Pd", "Ti", "Ti", "Ti", "Ti", "Ti", "Ti", "Ti", "Ti", "Ti", "Ti", "Pd", "Pd", "Pd", "Pd", "Pd", "Pd", "Pd", "Pd", "Pd", "Pd", "Pd", "Pd", "Pd", "Pd", "Pd", "Pd", "Pd", "Pd", "Pd", "Pd", "Ti", "Ti", "Ti", "Ti", "Ti", "Ti", "Ti", "Ti", "Ti", "Ti", "Pd", "Pd", "Pd", "Pd", "Pd", "Pd", "Pd", "Pd", "Pd", "Pd", "Ti", "Ti", "Ti", "Ti", "Ti", "Ti", "Ti", "Ti", "Ti", "Ti", "Pd", "Pd", "Pd", "Pd", "Pd", "Pd", "Pd", "Pd", "Pd", "Pd"], "cartesian_positions_angstrom": [[-3.817, 7.426, -15.93], [-1.93, 10.276, -15.928], [-0.586, 1.525, -15.811], [-9.019, 10.75, -15.808], [1.553, 4.352, -15.802], [-2.936, 3.073, -15.778], [-7.312, 13.357, -15.794], [-6.672, 9.189, -15.77], [-1.122, 5.736, -15.761], [-4.632, 11.975, -15.757], [-1.607, 8.034, -14.76], [-4.148, 9.666, -14.762], [-9.721, 12.996, -14.7], [-7.573, 15.593, -14.7], [-3.46, 5.239, -14.658], [-6.138, 7.021, -14.655], [1.09, 6.398, -14.296], [-6.841, 11.308, -14.29], [-0.802, 3.642, -14.148], [-8.804, 8.623, -14.138], [-0.285, 1.226, -13.076], [-9.314, 11.049, -13.071], [-1.438, 6.084, -13.027], [-4.309, 11.616, -13.027], [-3.947, 7.303, -13.031], [-1.807, 10.395, -13.03], [1.868, 4.324, -12.98], [-7.627, 13.384, -12.972], [0.172, 8.463, -12.941], [-5.929, 9.236, -12.945], [-3.374, 5.104, -11.877], [-6.226, 7.16, -11.87], [-7.411, 15.474, -11.83], [-9.886, 13.122, -11.823], [-1.904, 8.101, -11.706], [-3.851, 9.6, -11.707], [-7.918, 9.668, -11.681], [-1.684, 2.589, -11.68], [-5.59, 13.22, -11.664], [-0.161, 4.468, -11.658], [-7.75, 10.861, -9.639], [1.992, 6.833, -9.641], [-3.745, 5.596, -9.603], [-5.855, 6.66, -9.601], [-5.765, 12.125, -9.598], [0.007, 5.568, -9.595], [-11.497, 10.861, -9.61], [-9.64, 12.281, -9.608], [-1.86, 7.013, -9.57], [-3.894, 10.684, -9.571], [-5.827, 8.111, -7.72], [-3.776, 4.142, -7.722], [-5.776, 13.55, -7.712], [0.017, 4.141, -7.71], [-1.879, 2.751, -7.714], [-7.725, 9.5, -7.713], [1.917, 2.76, -7.702], [-7.673, 14.935, -7.705], [-1.87, 8.257, -7.624], [-3.887, 9.436, -7.626], [-5.785, 12.228, -5.765], [-1.89, 6.82, -5.763], [-5.789, 6.777, -5.776], [-9.618, 12.249, -5.785], [1.945, 6.817, -5.785], [-7.708, 10.868, -5.782], [-3.82, 5.468, -5.774], [-3.874, 10.866, -5.76], [-11.53, 10.877, -5.783], [0.021, 5.457, -5.762], [-7.693, 9.519, -3.846], [-3.846, 4.08, -3.846], [-3.846, 9.519, -3.846], [-7.693, 14.959, -3.846], [0.0, 4.08, -3.846], [-5.77, 13.599, -3.846], [-1.923, 8.159, -3.846], [-5.77, 8.159, -3.846], [-9.616, 13.599, -3.846], [-1.923, 2.72, -3.846], [-5.77, 12.239, -1.923], [-1.923, 6.8, -1.923], [-5.77, 6.8, -1.923], [-9.616, 12.239, -1.923], [1.923, 6.8, -1.923], [-7.693, 10.879, -1.923], [-3.846, 5.44, -1.923], [-3.846, 10.879, -1.923], [-11.539, 10.879, -1.923], [0.0, 5.44, -1.923], [-7.693, 9.519, 0.0], [-3.846, 4.08, 0.0], [-3.846, 9.519, 0.0], [-7.693, 14.959, 0.0], [0.0, 4.08, 0.0], [-5.77, 13.599, 0.0], [-1.923, 8.159, 0.0], [-5.77, 8.159, 0.0], [-9.616, 13.599, 0.0], [-1.923, 2.72, 0.0], [-5.77, 12.239, 1.923], [-1.923, 6.8, 1.923], [-5.77, 6.8, 1.923], [-9.616, 12.239, 1.923], [1.923, 6.8, 1.923], [-7.693, 10.879, 1.923], [-3.846, 5.44, 1.923], [-3.846, 10.879, 1.923], [-11.539, 10.879, 1.923], [0.0, 5.44, 1.923], [-7.693, 9.519, 3.846], [-3.846, 4.08, 3.846], [-3.846, 9.519, 3.846], [-7.693, 14.959, 3.846], [0.0, 4.08, 3.846], [-5.77, 13.599, 3.846], [-1.923, 8.159, 3.846], [-5.77, 8.159, 3.846], [-9.616, 13.599, 3.846], [-1.923, 2.72, 3.846], [-5.777, 12.232, 5.769], [-1.9, 6.828, 5.772], [-5.789, 6.782, 5.779], [-9.611, 12.244, 5.764], [1.902, 6.775, 5.771], [-7.699, 10.871, 5.778], [-3.824, 5.472, 5.772], [-3.867, 10.863, 5.766], [-11.533, 10.885, 5.778], [-0.023, 5.425, 5.766], [-1.867, 8.248, 7.652], [-0.062, 4.028, 7.658], [-3.876, 9.445, 7.646], [1.916, 2.775, 7.647], [-7.667, 14.947, 7.694], [-7.719, 9.515, 7.714], [-5.769, 13.564, 7.711], [-5.818, 8.124, 7.718], [-1.972, 2.67, 7.733], [-3.797, 4.151, 7.736], [-3.89, 10.715, 9.582], [-1.82, 6.995, 9.601], [-9.632, 12.35, 9.564], [1.827, 6.574, 9.574], [-11.484, 10.914, 9.579], [-0.163, 5.28, 9.627], [-5.86, 6.688, 9.604], [-3.739, 5.639, 9.62], [-5.762, 12.161, 9.612], [-7.758, 10.904, 9.624], [-2.44, 3.506, 10.44], [-0.299, 4.025, 11.717], [-1.846, 8.156, 11.712], [-5.625, 13.281, 11.679], [1.721, 2.503, 11.695], [-3.772, 9.669, 11.723], [-7.941, 9.789, 11.698], [-7.373, 15.73, 11.835], [-6.178, 7.274, 11.858], [1.514, 6.999, 11.91], [-3.289, 5.25, 11.968], [1.854, 4.765, 12.915], [-5.902, 9.361, 12.922], [-7.692, 13.654, 12.901], [0.167, 8.573, 13.031], [-3.878, 7.418, 13.016], [-1.189, 6.066, 13.045], [-4.277, 11.716, 12.978], [-9.334, 11.31, 12.983], [-1.757, 10.543, 13.048], [-0.238, 1.684, 13.068], [-8.768, 8.802, 14.029], [-6.843, 11.491, 14.174], [-0.807, 3.86, 14.507], [1.257, 6.659, 14.647], [-6.199, 7.168, 14.632], [-7.582, 15.839, 14.635], [-3.35, 5.469, 14.709], [-1.672, 8.177, 14.73], [-9.532, 13.208, 14.707], [-4.072, 9.852, 14.746], [-6.529, 9.424, 15.72], [-4.734, 12.122, 15.722], [-9.091, 10.87, 15.715], [-7.074, 13.617, 15.71], [1.419, 4.434, 15.856], [-3.21, 3.294, 15.917], [-0.948, 6.056, 15.902], [-0.22, 1.729, 15.879], [-1.739, 10.454, 15.939], [-4.032, 7.636, 15.94], [-3.236, 5.564, 17.513], [1.372, 6.639, 17.502], [-9.37, 13.13, 17.417], [-8.723, 8.828, 17.496], [-4.146, 9.968, 17.449], [-1.7, 8.183, 17.5], [-0.894, 3.824, 17.485], [-7.708, 15.753, 17.402], [-6.961, 11.462, 17.497], [-6.358, 7.155, 17.458], [-3.944, 7.697, 18.766], [-3.167, 3.335, 18.774], [1.505, 4.388, 18.688], [-9.275, 10.958, 18.754], [-4.7, 12.059, 18.793], [-0.977, 6.054, 18.781], [-0.219, 1.686, 18.729], [-7.161, 13.665, 18.753], [-6.417, 9.323, 18.768], [-1.807, 10.445, 18.721], [-3.184, 5.609, 20.329], [1.427, 6.695, 20.316], [-9.343, 13.219, 20.305], [-8.582, 8.893, 20.351], [-3.962, 9.988, 20.305], [-1.729, 8.134, 20.322], [-0.951, 3.769, 20.308], [-7.88, 15.722, 20.276], [-7.125, 11.389, 20.347], [-6.361, 7.061, 20.324], [-1.048, 6.053, 21.91], [-0.235, 1.672, 21.842], [-7.164, 13.661, 21.894], [-6.402, 9.344, 21.918], [-1.774, 10.413, 21.842], [-3.91, 7.713, 21.859], [-3.092, 3.334, 21.907], [1.475, 4.421, 21.828], [-9.286, 10.932, 21.919], [-4.678, 12.047, 21.92], [-3.404, 5.615, 23.159], [1.328, 6.593, 23.18], [-9.465, 13.16, 23.13], [-8.673, 8.811, 23.234], [-4.029, 9.896, 23.127], [-1.62, 8.237, 23.184], [-0.734, 3.772, 23.149], [-7.808, 15.812, 23.109], [-7.015, 11.466, 23.231], [-6.224, 7.12, 23.141]]}, "structure_relaxed_in_r2scan": {"lattice_angstrom": [[3.846, 5.44, 0.0], [-11.539, 10.879, 0.0], [2.732, -1.428, 40.645]], "species": ["Pd", "Pd", "Pd", "Pd", "Pd", "Pd", "Pd", "Pd", "Pd", "Pd", "Ti", "Ti", "Ti", "Ti", "Ti", "Ti", "Ti", "Ti", "Ti", "Ti", "Pd", "Pd", "Pd", "Pd", "Pd", "Pd", "Pd", "Pd", "Pd", "Pd", "Si", "Si", "Si", "Si", "Si", "Si", "Si", "Si", "Si", "Si", "Si", "Si", "Si", "Si", "Si", "Si", "Si", "Si", "Si", "Si", "Si", "Si", "Si", "Si", "Si", "Si", "Si", "Si", "Si", "Si", "Si", "Si", "Si", "Si", "Si", "Si", "Si", "Si", "Si", "Si", "Si", "Si", "Si", "Si", "Si", "Si", "Si", "Si", "Si", "Si", "Si", "Si", "Si", "Si", "Si", "Si", "Si", "Si", "Si", "Si", "Si", "Si", "Si", "Si", "Si", "Si", "Si", "Si", "Si", "Si", "Si", "Si", "Si", "Si", "Si", "Si", "Si", "Si", "Si", "Si", "Si", "Si", "Si", "Si", "Si", "Si", "Si", "Si", "Si", "Si", "Si", "Si", "Si", "Si", "Si", "Si", "Si", "Si", "Si", "Si", "Si", "Si", "Si", "Si", "Si", "Si", "Si", "Si", "Si", "Si", "Si", "Si", "Si", "Si", "Si", "Si", "Si", "Si", "Si", "Si", "Pd", "Si", "Si", "Si", "Si", "Si", "Si", "Si", "Si", "Si", "Si", "Pd", "Pd", "Pd", "Pd", "Pd", "Pd", "Pd", "Pd", "Pd", "Pd", "Ti", "Ti", "Ti", "Ti", "Ti", "Ti", "Ti", "Ti", "Ti", "Ti", "Pd", "Pd", "Pd", "Pd", "Pd", "Pd", "Pd", "Pd", "Pd", "Pd", "Pd", "Pd", "Pd", "Pd", "Pd", "Pd", "Pd", "Pd", "Pd", "Pd", "Ti", "Ti", "Ti", "Ti", "Ti", "Ti", "Ti", "Ti", "Ti", "Ti", "Pd", "Pd", "Pd", "Pd", "Pd", "Pd", "Pd", "Pd", "Pd", "Pd", "Ti", "Ti", "Ti", "Ti", "Ti", "Ti", "Ti", "Ti", "Ti", "Ti", "Pd", "Pd", "Pd", "Pd", "Pd", "Pd", "Pd", "Pd", "Pd", "Pd"], "cartesian_positions_angstrom": [[-3.798, 7.428, -15.953], [-1.951, 10.264, -15.952], [-0.544, 1.534, -15.795], [-9.062, 10.733, -15.795], [1.503, 4.342, -15.762], [-2.97, 3.071, -15.76], [-7.267, 13.364, -15.759], [-6.636, 9.182, -15.758], [-1.15, 5.743, -15.78], [-4.6, 11.956, -15.78], [-1.592, 8.03, -14.78], [-4.164, 9.665, -14.782], [-9.698, 12.997, -14.696], [-7.599, 15.589, -14.696], [-3.469, 5.24, -14.668], [-6.13, 7.015, -14.664], [1.099, 6.417, -14.26], [-6.853, 11.284, -14.263], [-0.835, 3.657, -14.085], [-8.772, 8.603, -14.082], [-0.261, 1.237, -13.061], [-9.338, 11.026, -13.062], [-1.446, 6.102, -13.024], [-4.307, 11.592, -13.025], [-3.932, 7.327, -13.037], [-1.824, 10.368, -13.038], [1.855, 4.32, -12.958], [-7.611, 13.38, -12.959], [0.16, 8.476, -12.912], [-5.918, 9.22, -12.913], [-3.429, 5.142, -11.896], [-6.173, 7.114, -11.894], [-7.493, 15.486, -11.829], [-9.798, 13.093, -11.825], [-1.907, 8.104, -11.695], [-3.85, 9.589, -11.697], [-7.891, 9.701, -11.7], [-1.716, 2.549, -11.699], [-5.592, 13.234, -11.667], [-0.166, 4.45, -11.664], [-7.733, 10.855, -9.63], [1.972, 6.832, -9.631], [-3.746, 5.599, -9.599], [-5.86, 6.649, -9.599], [-5.756, 12.147, -9.589], [-0.004, 5.54, -9.587], [-11.508, 10.862, -9.608], [-9.636, 12.268, -9.607], [-1.863, 7.01, -9.564], [-3.896, 10.678, -9.565], [-5.827, 8.098, -7.718], [-3.781, 4.147, -7.719], [-5.775, 13.565, -7.701], [0.012, 4.118, -7.702], [-1.896, 2.743, -7.702], [-7.713, 9.501, -7.703], [1.921, 2.746, -7.696], [-7.683, 14.94, -7.698], [-1.868, 8.252, -7.62], [-3.894, 9.432, -7.621], [-5.784, 12.232, -5.766], [-1.89, 6.82, -5.759], [-5.79, 6.774, -5.775], [-9.619, 12.248, -5.78], [1.941, 6.812, -5.78], [-7.707, 10.869, -5.78], [-3.822, 5.467, -5.774], [-3.876, 10.861, -5.758], [-11.532, 10.874, -5.78], [0.018, 5.449, -5.765], [-7.693, 9.519, -3.846], [-3.846, 4.08, -3.846], [-3.846, 9.519, -3.846], [-7.693, 14.959, -3.846], [0.0, 4.08, -3.846], [-5.77, 13.599, -3.846], [-1.923, 8.159, -3.846], [-5.77, 8.159, -3.846], [-9.616, 13.599, -3.846], [-1.923, 2.72, -3.846], [-5.77, 12.239, -1.923], [-1.923, 6.8, -1.923], [-5.77, 6.8, -1.923], [-9.616, 12.239, -1.923], [1.923, 6.8, -1.923], [-7.693, 10.879, -1.923], [-3.846, 5.44, -1.923], [-3.846, 10.879, -1.923], [-11.539, 10.879, -1.923], [0.0, 5.44, -1.923], [-7.693, 9.519, 0.0], [-3.846, 4.08, 0.0], [-3.846, 9.519, 0.0], [-7.693, 14.959, 0.0], [0.0, 4.08, 0.0], [-5.77, 13.599, 0.0], [-1.923, 8.159, 0.0], [-5.77, 8.159, 0.0], [-9.616, 13.599, 0.0], [-1.923, 2.72, 0.0], [-5.77, 12.239, 1.923], [-1.923, 6.8, 1.923], [-5.77, 6.8, 1.923], [-9.616, 12.239, 1.923], [1.923, 6.8, 1.923], [-7.693, 10.879, 1.923], [-3.846, 5.44, 1.923], [-3.846, 10.879, 1.923], [-11.539, 10.879, 1.923], [0.0, 5.44, 1.923], [-7.693, 9.519, 3.846], [-3.846, 4.08, 3.846], [-3.846, 9.519, 3.846], [-7.693, 14.959, 3.846], [0.0, 4.08, 3.846], [-5.77, 13.599, 3.846], [-1.923, 8.159, 3.846], [-5.77, 8.159, 3.846], [-9.616, 13.599, 3.846], [-1.923, 2.72, 3.846], [-5.777, 12.235, 5.769], [-1.899, 6.834, 5.77], [-5.793, 6.783, 5.78], [-9.608, 12.241, 5.762], [1.905, 6.771, 5.768], [-7.695, 10.865, 5.779], [-3.828, 5.477, 5.771], [-3.87, 10.858, 5.769], [-11.532, 10.88, 5.782], [-0.024, 5.426, 5.75], [-1.859, 8.254, 7.655], [-0.067, 4.022, 7.627], [-3.882, 9.439, 7.647], [1.92, 2.774, 7.638], [-7.677, 14.965, 7.713], [-7.709, 9.504, 7.71], [-5.776, 13.574, 7.704], [-5.812, 8.099, 7.73], [-1.984, 2.668, 7.712], [-3.79, 4.17, 7.727], [-3.887, 10.695, 9.592], [-1.82, 6.997, 9.605], [-9.639, 12.357, 9.56], [1.794, 6.614, 9.602], [-11.513, 10.939, 9.604], [-0.164, 5.281, 9.583], [-5.846, 6.662, 9.627], [-3.715, 5.617, 9.654], [-5.754, 12.167, 9.6], [-7.76, 10.906, 9.603], [-2.284, 3.539, 10.505], [-0.185, 4.006, 11.71], [-1.853, 8.112, 11.757], [-5.647, 13.275, 11.668], [1.76, 2.513, 11.694], [-3.792, 9.643, 11.74], [-7.939, 9.834, 11.69], [-7.423, 15.772, 11.874], [-6.164, 7.268, 11.881], [1.486, 7.002, 11.983], [-3.228, 5.311, 12.038], [1.839, 4.771, 12.939], [-5.941, 9.375, 12.909], [-7.678, 13.67, 12.892], [0.18, 8.638, 13.05], [-3.92, 7.456, 13.025], [-0.926, 6.044, 13.011], [-4.295, 11.707, 12.96], [-9.337, 11.329, 12.986], [-1.793, 10.517, 13.05], [-0.227, 1.701, 13.05], [-8.768, 8.817, 13.935], [-6.838, 11.507, 14.181], [-0.838, 3.856, 14.514], [1.306, 6.677, 14.702], [-6.216, 7.166, 14.629], [-7.587, 15.857, 14.661], [-3.331, 5.488, 14.716], [-1.676, 8.157, 14.726], [-9.494, 13.219, 14.728], [-4.106, 9.86, 14.76], [-6.539, 9.413, 15.709], [-4.697, 12.128, 15.72], [-9.102, 10.867, 15.728], [-7.058, 13.641, 15.684], [1.403, 4.425, 15.877], [-3.272, 3.298, 15.946], [-0.936, 6.062, 15.892], [-0.148, 1.741, 15.899], [-1.755, 10.454, 15.932], [-4.04, 7.64, 15.928], [-3.253, 5.565, 17.519], [1.408, 6.637, 17.505], [-9.323, 13.138, 17.436], [-8.74, 8.819, 17.521], [-4.167, 9.957, 17.465], [-1.734, 8.184, 17.501], [-0.925, 3.83, 17.475], [-7.705, 15.763, 17.415], [-6.924, 11.485, 17.5], [-6.341, 7.17, 17.476], [-3.947, 7.691, 18.785], [-3.162, 3.328, 18.777], [1.516, 4.392, 18.709], [-9.246, 10.965, 18.767], [-4.675, 12.054, 18.819], [-0.997, 6.063, 18.772], [-0.218, 1.707, 18.744], [-7.161, 13.686, 18.799], [-6.449, 9.342, 18.783], [-1.832, 10.44, 18.732], [-3.19, 5.614, 20.322], [1.42, 6.697, 20.309], [-9.341, 13.216, 20.315], [-8.592, 8.901, 20.361], [-3.968, 9.988, 20.311], [-1.728, 8.139, 20.315], [-0.956, 3.776, 20.294], [-7.876, 15.738, 20.28], [-7.103, 11.398, 20.348], [-6.344, 7.074, 20.331], [-1.048, 6.055, 21.876], [-0.257, 1.686, 21.818], [-7.199, 13.674, 21.895], [-6.436, 9.358, 21.919], [-1.793, 10.429, 21.839], [-3.884, 7.717, 21.845], [-3.091, 3.34, 21.878], [1.501, 4.416, 21.823], [-9.251, 10.935, 21.911], [-4.64, 12.054, 21.91], [-3.382, 5.613, 23.136], [1.322, 6.591, 23.157], [-9.5, 13.149, 23.124], [-8.713, 8.792, 23.243], [-4.073, 9.902, 23.121], [-1.61, 8.247, 23.161], [-0.75, 3.784, 23.126], [-7.759, 15.825, 23.104], [-6.976, 11.5, 23.239], [-6.191, 7.139, 23.13]]}}], "notes_on_the_results": {"notes": ["in all of its cells the two crystals have mixed, so the interface isn't abrupt: the barrier there is that of the mixed layer found, and not of the contact's own crystal and face, and the interface energy includes the heat of that reaction, as far as this thin cell and short search let it go", "the search could add or remove atoms at the chemical potentials given, as if from a reservoir, and the interface energy includes what that gained; had the two crystals been their only source, with pure elements left over, the same cells would give 0.50 J/m², or less if those elements reacted in turn"]}, "run_times": ["structure search with the learned potential PET-MAD, 2 runs (241 to 253 atoms): 918 to 945 s each on 16 vCPUs (Intel Xeon).", "r²SCAN relaxation in our DFT code (253 atoms): 261 s on 60 vCPUs (Intel Xeon).", "r²SCAN single point in our DFT code (253 atoms): 518 s on 60 vCPUs (AMD EPYC).", "r²SCAN relaxation in our DFT code (241 atoms): 646 s on 16 vCPUs (AMD EPYC).", "r²SCAN single point in our DFT code (241 atoms): 165 s on 60 vCPUs (Intel Xeon)."]}